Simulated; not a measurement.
{"formula": "TmNi2B2C", "space_group": "I4/mmm", "property": "relaxed structure and formation energy", "method": {"name": "r²SCAN", "program": "our DFT code", "known_error": "On compounds of trivalent lanthanides with 4f in the core in our tests, it missed measured volumes by 1.5% and five formation enthalpies by 0.1 eV per atom on average. Its competing phases and elements may have used one too. Put on one zero, their energies agreed within 0.13 meV per atom in nine of ten, but about one magnetic run in fifty ended in another state."}, "notes": ["A learned potential took the relaxation's first steps, and DFT finished it. No distortion of lower symmetry was looked for, except any that an order of spins or orbitals brings, so the crystal may be unstable against one.", "The hull is built from a list of measured and predicted phases of these elements, in the same method. Most of those were relaxed by a learned potential and then loosely by DFT, which in a few left the potential's cell as it was.", "The states at the Fermi level are averaged over about 0.1 eV.", "Our list of phases has no other structure of this formula, so none was compared.", "Tm is calculated as trivalent, with its 4f electrons held in the core, so their moment and levels are left out. Its PAW file is pslibrary's, regenerated with an added f projector that was set by agreement with VASP."], "values": {"formation_energy_eV_per_atom": -0.583, "energy_above_hull_meV_per_atom": 0, "band_gap_eV": 0.0, "states_at_fermi_level_per_eV_per_atom": 0.55, "unenhanced_sommerfeld_coefficient_mJ_per_K2_per_mol_of_atoms": 1.29, "density_g_per_cm3": 8.44, "volume_Å3_per_atom": 10.49, "magnetic_order_without_4f_moments": "none", "dimensions_of_bonding": 3, "is_polar": false, "nearest_neighbours_Å": {"B–C": 1.49, "Ni–B": 2.07, "Tm–C": 2.45}, "neighbours": {"Tm": "4 C at 2.45 Å, 8 B at 2.87 Å, 8 Ni at 3.14 Å and 4 Tm at 3.46 Å", "Ni": "4 B at 2.07 Å, 4 Ni at 2.45 Å and 4 Tm at 3.14 Å [NiB₄ tetrahedron]", "B": "1 C at 1.49 Å and 4 Ni at 2.07 Å", "C": "2 B at 1.49 Å (180° apart) and 4 Tm at 2.45 Å"}, "lowest_mixture_of_other_formulas": [{"formula": "TmNiBC", "space_group": "P4/nmm", "share_of_atoms": 0.41, "formation_energy_eV_per_atom": -0.66, "structure_is_by_analogy": true}, {"formula": "Tm2Ni3B6", "space_group": "Cmmm", "share_of_atoms": 0.282, "formation_energy_eV_per_atom": -0.651, "structure_is_from": "the Materials Project"}, {"formula": "TmNi12B6", "space_group": "R-3m", "share_of_atoms": 0.244, "formation_energy_eV_per_atom": -0.393, "structure_is_by_analogy": true}, {"formula": "C", "share_of_atoms": 0.064}], "energy_above_that_mixture_meV_per_atom": -33}, "measured": ["The measured magnetic order of its Tm atoms is antiferromagnetic, a spin-density wave with k = (0.093, 0.093, 0), by neutron diffraction, on a polycrystal, at low temperature (Lynn et al., Physical Review B, 1997). The calculation holds the 4f electrons of Tm in the core, and so leaves out their moments.", "The measured ordered moment of its Tm atoms is 3.78 ± 0.14 μB, taking the spin-density wave as square, at a low temperature, by neutron diffraction, on a polycrystal (Lynn et al., Physical Review B, 1997). The calculation holds the 4f electrons of Tm in the core, and so leaves out their moments.", "The measured Néel temperature of its Tm atoms is 1.5 K (quoted by Das et al., arXiv:1209.5414, 2012). The calculation holds the 4f electrons of Tm in the core, and so leaves out their moments.", "The measured effective moment of the f ion is 7.54 μB, from a Curie–Weiss fit (quoted by ElMassalami et al., arXiv:0812.4327, 2008).", "The measured resistivity is 49.8 μΩ cm, in the basal plane, at 295 K, by in-plane resistance measurement, on a single crystal (Bhatnagar et al., Physical Review B, 1997).", "The measured superconducting critical temperature is 11 K (quoted by Das et al., arXiv:1209.5414, 2012).", "A real order can be non-collinear, or repeat over a longer distance than any of the few arrangements that are calculated.", "An ordered moment that is measured by neutrons includes the orbital part, and in an antiferromagnet is lowered by zero-point fluctuations of the spins, while a calculated one is the spin within a sphere.", "Measured: band gap 0 eV (a metal, no gap)."], "structure": {"cell": {"a": 3.464, "c": 10.494}, "sites": [["Tm", "2a", 0, 0, 0], ["Ni", "4d", 0, 0.5, 0.25], ["B", "4e", 0, 0, 0.3582], ["C", "2b", 0, 0, 0.5]], "relaxed_in": "r²SCAN", "before_relaxation": {"source": "a calculated one from the Materials Project", "space_group": "I4/mmm", "cell": {"a": 3.493, "c": 10.482}, "sites": [["Tm", "2a", 0, 0, 0], ["Ni", "4d", 0, 0.5, 0.25], ["B", "4e", 0, 0, 0.358], ["C", "2b", 0, 0, 0.5]]}}, "notes_on_the_results": {"notes": ["The formation energy is relative to hcp Tm (with weak ferromagnetic 5d moments in r²SCAN; another order or stacking of that metal may lie slightly lower), ferromagnetic fcc Ni, α-rhombohedral B and graphite.", "The relaxed crystal is itself among the listed phases, one from the Materials Project, and the Materials Project or the COD lists a sample in its space group.", "Formation energies here have false steps from one lanthanide to the next. The energy above the hull mostly cancels these steps. These calculations overstate the lanthanides' contraction. In our r²SCAN tests against measured cells, insulators' volumes were typically 2% too large with Pr or Nd and 1 to 2% too small with Dy to Tm, against 0.5% too large with Y, La or Lu.", "No lower state came from starting with parallel or opposed spins."]}, "run_times": {"relaxation_and_ground_state": ["Our DFT code, r²SCAN single point, 11 runs: from 6 s (6 atoms, 512 k-points, light settings) to 18 s (12 atoms, 256 k-points, spin-polarised, light settings) on 4 vCPUs (AMD EPYC), summing to 2.0 min.", "Our DFT code, r²SCAN relaxation (6 atoms, 576 k-points, 6 steps): 11 s on 4 vCPUs (AMD EPYC).", "Our DFT code, r²SCAN single point with band energies (6 atoms, 800 k-points, bands at 278 k-points): 12 s on 4 vCPUs (AMD EPYC).", "Together these used 9.4 vCPU-minutes."]}}